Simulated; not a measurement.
{"formula": "CsTiVF6", "space_group": "Imma", "property": "refractive index and optical absorption", "method": {"name": "r²SCAN+U by independent particles, moved to HSE06's gap, without excitons, local fields, phonons or spin–orbit coupling", "program": "dft", "known_error": "We have no test on magnets, and in our tests on 54 other crystals with direct gaps over 1.2 eV, it missed the refractive index measured below the gap by 3% on average."}, "notes": ["HSE06 can hold up moments and open a false gap in a compound that is really a metal, as many with one d electron or a mixed valence are.", "The onsets share the error of HSE06's gap. In our tests on 44 magnetic insulators of 3d metals, HSE06 missed the measured gap, mostly an edge of absorption, by 0.7 eV on average, and was usually too wide.", "Coordinates of k are in the reciprocal axes of the conventional cell.", "The remaining notes are on the crystal's structure and ground state.", "In our tests on five chlorides and bromides, the gap in r²SCAN with a U was up to 1.5 eV too narrow. We have tested no fluoride, whose gap may be several eV too narrow.", "r²SCAN+U can choose the wrong magnetic order, or give one to a crystal that really has none."], "caution": "Some of these results are doubtful; see the notes after them.", "structure": {"cell": {"a": 7.531, "b": 7.512, "c": 10.497}, "sites": [["Cs", "4e", 0, 0.25, 0.6194], ["Ti", "4a", 0, 0, 0], ["V", "4c", 0.25, 0.25, 0.25], ["F", "4e", 0, 0.25, 0.3281], ["F", "4e", 0, 0.25, 0.9304], ["F", "16j", 0.1906, 0.0474, 0.1223]], "relaxed_in": "r²SCAN+U (U = 1.4 eV on Ti and 1 eV on V)", "starting_structure": "a calculated one from the Alexandria database"}, "values": {"refractive_index_at_long_wavelengths": 1.58, "electronic_permittivity": 2.51, "refractive_index_at_589_nm": 1.8, "refractive_index_at_589_nm_by_polarisation": {"along a": 1.77, "along b": 1.69, "along c": 1.94}, "birefringence_at_long_wavelengths": 0.056, "birefringence_at_589_nm": 0.246, "abbe_number": null, "onset_of_direct_absorption_at_1_per_μm_eV": 1.97, "onset_above_band_gap_eV": 0.25, "onset_of_direct_absorption_at_10_per_μm_eV": 2.24, "direct_absorption_at_589_nm_per_μm": 4.8, "efficiency_of_an_ideal_solar_cell_0.5_μm_thick_by_direct_absorption_percent": 16.0}, "ground_state": {"method": "r²SCAN+U", "program": "dft", "energy_above_hull_meV_per_atom": 0, "magnetic_order": "ferromagnetic"}, "notes_on_the_results": {"notes": ["Every transition is moved up by 1.07 eV, which makes the least direct gap 1.77 eV, as in HSE06. The band gap in HSE06 is 1.71 eV, and without phonons nothing is absorbed between the two.", "The transition across r²SCAN+U's least direct gap, at the zone-boundary point k = (0, 0, 1), is forbidden or nearly so: its Kane energy 2|p|²/m is under 0.01 eV. No transition at that point up to 3.0 eV higher has a mean Kane energy of 1 eV.", "Some polarisation reaches 1 per μm at 1.92 eV, and at 2.11 eV all of them do, a spread of 0.19 eV. By axis, it is first reached at 2.11 eV along a, 1.92 eV along b and 1.99 eV along c.", "Up to 9 eV, the mean ε₂, smoothed by 0.1 eV, has peaks of 1.5 at 2.3 eV, 0.51 at 4.4 eV and 0.25 at 5.3 eV.", "Light of 589 nm lies above the direct gap, so the index there is the real part of a complex one, which we haven't tested and which can change fast with the wavelength. The mean index doesn't rise from 656 nm to 486, where it is 1.76 and 1.20, so it has no Abbe number.", "Sunlight (AM1.5G) offers 22.1 mA/cm² above the band gap of 1.71 eV, of which a film 500 nm thick on a mirror, with no reflection at its front, absorbs 12.4 by direct transitions. With only the radiative loss of a perfect absorber with that gap, a film's efficiency would be 16.0%. That is as uncertain as the absorption near the edge.", "The shift exceeds the gap that it corrects, so the strength of the absorption near the edge is uncertain. Where that absorption is strong, the index is uncertain too, even at long wavelengths. In a magnet one shift for all transitions is crude, and those within an ion's own shell, which colour many such crystals, are missing."]}, "run_times": {"this_property": ["HSE06 single point with band energies (18 atoms, 3×3×3 k-mesh, bands at 5 k-points, spin-polarised): 34 s on 16 vCPUs (AMD EPYC 9R45).", "r²SCAN+U single point with independent-particle optics (18 atoms, 192 k-points, 161 bands, k·p interpolation between the k-points, spin-polarised): 2.8 min on 16 vCPUs (Intel Xeon).", "r²SCAN+U single point with independent-particle optics (18 atoms, 192 k-points, 1 k-point for the optics, 45 empty bands, spin-polarised): 84 s on 16 vCPUs (Intel Xeon).", "Together these used 77 vCPU-minutes."]}}